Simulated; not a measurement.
{"material": "amorphous Bi₅₃Pb₃₃Ta₁₄ oxide", "nominal_atomic_percent": {"Bi": 21.41, "O": 59.6, "Pb": 13.33, "Ta": 5.66}, "how_its_cells_were_made": "The learned potential PET-MAD-S 1.6 cooled 6 melts of about 102 atoms (starting temperature 4000 to 4500 K) at 89 to 99 K/ps, with its pressure corrected to DFT's, to 45% of their starting temperature, and then to 300 K in a few ps. VASP, in r²SCAN+rVV10 without spin, then relaxed each glass's atoms and volume at 0 K. Springs kept the hot anions from pairing. So fast a quench leaves more disorder than a real glass has, and the composition may really crystallise or unmix.", "cell": "Number 1 of 6. One cell's values scatter about the glass's.", "atoms_in_the_cell": {"Bi": 22, "O": 62, "Pb": 14, "Ta": 6}, "structure": {"method": "A learned potential's quench, last relaxed in r²SCAN+rVV10 by our DFT code.", "cubic_cell_side_angstrom": 12.304, "positions_angstrom": {"Bi": [[4.58, 10.17, 3.98], [8.44, 4.98, 7.32], [2.04, 9.53, 6.96], [9.05, 0.16, 0.59], [8.87, 9.2, 10.72], [1.32, 3.94, 3.15], [2.52, 9.94, 1.17], [10.57, 9.39, 1.82], [1.63, 12.03, 4.54], [3.21, 7.06, 11.31], [11.5, 6.24, 0.76], [6.37, 10.39, 0.92], [12.02, 3.05, 6.88], [8.44, 0.03, 9.1], [0.45, 0.5, 0.87], [6.51, 2.17, 7.0], [12.3, 8.82, 10.76], [5.25, 9.5, 10.19], [2.97, 2.2, 8.27], [5.53, 1.24, 10.74], [7.83, 11.9, 4.51], [10.97, 1.83, 10.33]], "O": [[1.31, 10.85, 12.02], [10.31, 4.19, 6.6], [0.33, 4.34, 5.26], [0.04, 6.79, 10.0], [5.11, 11.91, 9.32], [2.51, 9.95, 4.65], [9.82, 1.55, 8.56], [11.42, 3.92, 9.49], [8.66, 10.41, 0.94], [4.11, 5.21, 12.03], [1.89, 12.15, 2.26], [2.23, 3.96, 9.51], [3.21, 9.38, 10.14], [11.85, 8.94, 3.87], [7.61, 7.93, 12.14], [3.14, 3.97, 1.8], [7.01, 1.66, 4.92], [9.75, 12.22, 10.85], [3.42, 6.34, 6.89], [10.3, 9.47, 6.45], [10.12, 2.97, 4.14], [7.94, 4.76, 5.22], [6.32, 11.59, 2.66], [5.32, 3.99, 6.19], [11.8, 1.69, 2.41], [0.24, 0.81, 9.53], [11.06, 11.61, 0.95], [5.68, 2.94, 0.57], [3.98, 12.12, 3.99], [5.08, 7.3, 10.25], [8.0, 7.74, 9.43], [6.47, 5.7, 1.16], [11.91, 11.67, 3.74], [0.97, 10.25, 8.77], [9.9, 7.18, 2.0], [6.57, 6.38, 7.18], [6.87, 11.98, 11.96], [5.46, 9.64, 8.12], [0.47, 7.88, 0.75], [0.77, 5.31, 7.77], [0.41, 10.67, 6.1], [5.47, 4.1, 3.26], [9.04, 0.7, 3.11], [0.91, 4.75, 11.66], [10.46, 8.36, 11.82], [4.81, 2.7, 9.12], [1.02, 7.1, 5.62], [2.58, 3.52, 6.67], [9.34, 6.78, 6.86], [12.1, 1.53, 5.36], [3.84, 8.31, 0.5], [10.68, 9.26, 9.32], [4.19, 11.17, 0.73], [0.24, 5.66, 2.6], [7.34, 1.63, 9.85], [5.57, 10.51, 5.72], [6.94, 12.26, 7.19], [9.42, 10.0, 3.69], [3.2, 11.3, 7.19], [4.65, 1.16, 6.83], [2.69, 5.04, 4.41], [10.0, 12.1, 5.34]], "Pb": [[4.83, 5.36, 8.28], [6.99, 6.19, 10.93], [4.38, 0.75, 2.03], [11.26, 7.7, 7.52], [10.48, 5.25, 4.6], [1.37, 7.74, 3.49], [7.64, 8.39, 7.29], [7.87, 3.11, 3.44], [2.29, 11.54, 10.04], [11.43, 11.33, 8.08], [2.68, 3.4, 11.82], [7.65, 7.4, 1.99], [5.91, 5.83, 5.0], [3.98, 2.91, 4.81]], "Ta": [[5.13, 11.46, 7.38], [5.07, 4.42, 1.4], [1.9, 5.53, 6.18], [0.58, 4.98, 9.74], [10.89, 10.3, 4.87], [10.8, 1.2, 3.97]]}}, "density": {"method": "The volume that VASP's r²SCAN+rVV10 gave after the learned potential's quench.", "known_error": "It was 4% from the measured density (root mean square) in 45 oxide glasses and dense films.", "g_per_cm3": 8.54}, "thermal_conductivity": {"method": "Calculated by the harmonic theory of Allen and Feldman, in r²SCAN+rVV10 without spin, by our plane-wave PAW DFT code. That relaxed the cell's atoms again at its volume, to 0.003 eV/Å, and found its force constants by perturbation theory, at 500 eV and Γ. They were interpolated to 4×4×4 wavevectors, with the long-ranged forces of the Born charges. A mode's diffusivity sums its couplings to the others by the heat flux, and we gave that sum's delta function a Gaussian's standard deviation of 0.7 meV, which is four spacings of the lower half of the modes. The modes have Bose–Einstein statistics, and the structure is frozen at every temperature. Anharmonicity, the long free paths of sound waves, any electrons' heat and a film's interfaces are left out.", "known_error": "It usually reads low, and it failed its check on films. For about 55 bulk oxide glasses at room temperature, it gave a median 0.8 of the measured value, and 0.65 to 1.1 for eight in ten. About a quarter of those were measured as diffusivities, which we multiplied by our own heat capacities. For 19 oxide and nitride films the median was 0.8 too, but that range was 0.5 to 1.6, and it predicted the changes between one laboratory's films no better than assuming none. In–Zn and In–Ga–Zn oxides read 0.45 to 0.75, and no oxide of Hf or Zr could be checked. Other temperatures are nearly unchecked, and the cold values can be much lower still, as Si₃N₄'s was at 100 K.", "at_300_k_w_per_m_k": 0.467, "along_x_y_and_z_at_300_k_w_per_m_k": [0.513, 0.389, 0.501], "by_temperature_w_per_m_k": {"100 K": 0.263, "150 K": 0.343, "200 K": 0.4, "250 K": 0.44, "300 K": 0.467, "400 K": 0.5, "500 K": 0.518, "600 K": 0.528}}, "dielectric_response": {"method": "Perturbation theory in r²SCAN+rVV10 by our DFT code, on a shifted 2×2×2 mesh, with the ions' part from the harmonic modes at Γ. One soft mode can dominate that part in a cell.", "known_error": "These weren't themselves checked against measurements. In 356 oxide cells both constants were a median 2% above those of a method in VASP, whose static constant erred by about 25% against measured oxides. That one was 1.6 to 1.8 times too high for five of nine films with much La or Zr, and only 0.4 to 0.6 of the four highest measured constants, those of Nb₂O₅, SrTa₂O₆, LaLuO₃ and a bismuth borate.", "electronic_dielectric_constant": 5.21, "static_dielectric_constant": 30.1, "mean_born_charges_e": {"Bi": 3.9, "O": -2.65, "Pb": 3.01, "Ta": 6.1}}, "run_times": ["r²SCAN+rVV10 relaxation, perturbation theory with a field and Allen–Feldman sums in our DFT code (104 atoms): 1,008 s on 16 vCPUs (AMD EPYC)."]}